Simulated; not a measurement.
{"material": "amorphous Al₇₄B₁₂Ti₉Ca₅ oxide", "family": "silicate glasses and oxynitrides", "design": {"base": "Al", "second": "B", "second_percent": 12, "third": "Ca", "third_percent": 5, "fourth": "Ti", "fourth_percent": 9, "nitrogen": 0}, "nominal_atomic_percent": {"Al": 29.37, "B": 4.76, "Ca": 1.98, "O": 60.32, "Ti": 3.57}, "method": "One cell of this glass, which learned potentials quenched from the melt and DFT then relaxed. One cell's values scatter about the glass's. Springs kept the hot anions from pairing. So fast a quench leaves more disorder than a real glass has, and the composition may really crystallise or unmix. VASP then calculated the cells in r²SCAN+rVV10 at one k-point, without spin. A cell counts as relaxed if no force is over 0.15 eV/Å. A learned potential proposes how the ions follow a strain or a field, and directions in which it slides are pinned. That can leave one cell's modulus a fifth too high. The moduli are Voigt's averages, an upper bound. Neighbours are counted within 1.32 times the cation's usual distance to its three nearest anions, and their means are over the cations. The mean bond length averages each kind of bond's median. The formation energy is from the elements' crystals and molecules, whose runs had their own cutoff and k-meshes, with no correction. The electrons' responses are plain r²SCAN's. The spectrum is of independent electrons on a finer mesh, with the empty bands raised by HSE06's shift. Tauc's line is fitted where α is 30,000 to 200,000 per cm, and no gap is given where it ends well below the cells' lowest transitions. The index is at 633 nm, from ε∞ in a finite field, with that spectrum's dispersion.", "check_against_measurements": {"summary": "Against measurements on dense films and bulk glasses of oxides and oxynitrides, this method's mean error, and its root-mean-square error in a change, were: density 1% low and 5% (45 cases); Young's modulus 18% low and 21% (29 cases); index 1% high and 3% (34 cases); dielectric constant κ 3% low and 37% (76 cases); Tauc gap 13% low and 23% (31 cases, and 1 with no value). Over amorphous materials of all sorts, they were 1% high and 2% for 50 bond lengths, and 1% high and 13% for 53 coordination numbers. No formation energy or thermal conductivity was compared.", "properties": {"density": {"bar": "met", "least_change_taken_as_resolved": "12%"}, "Young's modulus": {"bar": "missed, with an error in a change of 21% (23% among films), against a bar of 11% and 64% for predicting no change", "least_change_taken_as_resolved": "26%"}, "refractive index": {"bar": "missed, with an error in a change of 4.1% among films, against a bar of 3.5% and 19% for predicting no change", "least_change_taken_as_resolved": "7%"}, "dielectric constant κ": {"bar": "missed, with an error in a change of 37% (45% among films), against a bar of 15% and 90% for predicting no change", "least_change_taken_as_resolved": "45%"}, "Tauc gap": {"bar": "missed, with an error in a change of 23%, against a bar of 9% and 39% for predicting no change", "least_change_taken_as_resolved": "26%"}, "mean bond length": {"bar": "missed, with an error in a change of 2.7% among films, against a bar of 2% and 22% for predicting no change", "least_change_taken_as_resolved": "4%"}, "mean coordination number": {"bar": "missed, with an error in a change of 13% (15% among films), against a bar of 10% and 69% for predicting no change", "least_change_taken_as_resolved": "17%"}}}, "atoms_in_the_cell": {"Al": 30, "B": 4, "Ca": 2, "O": 61, "Ti": 4}, "density_g_per_cm3": 3.045, "youngs_modulus_gpa": 115.298, "mean_coordination": 4.5, "mean_bond_length_angstrom": 1.824, "formation_energy_ev_per_atom": -3.159, "static_dielectric_constant": 8.781, "refractive_index": 1.718, "tauc_gap_ev": 4.537, "bulk_modulus_gpa": 73.274, "shear_modulus_gpa": 46.576, "electronic_dielectric_constant": 2.89, "hse06_gap_between_levels_at_gamma_ev": 4.393, "failures": [], "structure_from_the_learned_potential": {"cubic_cell_side_angstrom": 10.462, "positions_angstrom": {"Al": [[5.311, 2.742, 6.545], [3.462, 7.592, 8.483], [9.853, 3.935, 7.224], [7.602, 2.895, 2.122], [0.064, 4.026, 3.028], [1.889, 8.787, 6.036], [3.261, 10.326, 2.367], [6.374, 7.118, 7.224], [10.281, 2.964, 10.266], [0.595, 8.497, 8.814], [0.724, 0.341, 0.022], [0.882, 1.024, 7.744], [3.653, 7.288, 1.39], [1.211, 1.763, 2.669], [4.196, 4.989, 4.921], [7.448, 4.987, 8.946], [9.384, 10.048, 6.211], [3.242, 9.875, 9.896], [4.456, 4.984, 7.996], [8.653, 5.339, 4.655], [5.387, 4.785, 0.527], [5.851, 5.543, 2.971], [1.181, 5.857, 5.484], [5.044, 2.273, 3.578], [9.364, 2.519, 5.053], [5.789, 9.718, 9.261], [8.665, 9.203, 0.985], [8.256, 9.303, 8.624], [4.676, 1.687, 0.514], [2.487, 4.367, 1.156]], "B": [[3.389, 2.108, 8.455], [7.074, 1.06, 7.489], [7.442, 2.652, 10.201], [7.885, 7.85, 5.297]], "Ca": [[2.19, 2.242, 5.349], [0.653, 7.151, 2.684]], "O": [[0.335, 1.668, 1.185], [1.92, 7.95, 7.609], [8.275, 0.304, 7.52], [0.354, 2.499, 4.048], [0.004, 5.357, 4.201], [1.568, 10.06, 8.981], [10.078, 9.401, 10.393], [0.57, 5.265, 7.044], [8.992, 7.668, 1.803], [1.336, 4.02, 10.308], [6.872, 1.995, 6.531], [8.854, 0.884, 4.987], [7.516, 5.939, 3.399], [4.842, 10.308, 0.259], [9.991, 5.082, 1.668], [7.961, 5.973, 10.303], [8.755, 3.497, 3.372], [7.417, 3.203, 8.998], [5.142, 6.296, 1.466], [2.532, 4.762, 5.24], [6.748, 8.524, 8.175], [4.426, 2.061, 5.189], [1.739, 3.485, 2.458], [4.755, 6.484, 4.128], [4.077, 3.657, 0.756], [8.771, 6.879, 5.448], [9.8, 4.198, 8.944], [3.245, 7.965, 10.284], [10.452, 2.342, 6.672], [4.202, 9.262, 8.49], [2.225, 10.257, 0.929], [3.737, 8.607, 2.654], [6.131, 0.759, 8.394], [2.453, 1.781, 7.53], [8.441, 10.307, 2.327], [3.41, 1.524, 9.673], [8.367, 9.115, 5.048], [6.745, 1.835, 3.282], [9.665, 8.786, 7.726], [1.318, 7.53, 4.947], [4.676, 6.748, 7.49], [2.442, 6.054, 1.717], [0.513, 6.911, 9.625], [5.937, 9.716, 3.872], [7.484, 9.552, 10.205], [5.127, 4.508, 6.334], [2.122, 0.569, 3.513], [8.767, 4.017, 5.84], [4.247, 1.394, 2.256], [2.899, 5.589, 8.71], [6.757, 4.434, 1.649], [8.585, 2.755, 0.568], [0.083, 1.533, 9.234], [4.332, 3.044, 8.06], [3.567, 9.038, 5.466], [4.981, 4.073, 3.576], [5.644, 5.073, 9.324], [6.399, 2.178, 0.504], [7.471, 5.827, 7.488], [6.513, 7.723, 5.537], [0.761, 10.262, 6.306]], "Ti": [[4.811, 8.392, 4.423], [1.047, 5.395, 8.961], [7.566, 0.118, 3.808], [8.413, 5.953, 1.521]]}}, "structure_relaxed_by_dft": {"cubic_cell_side_angstrom": 10.463, "positions_angstrom": {"Al": [[5.301, 2.737, 6.547], [3.463, 7.595, 8.485], [9.845, 3.922, 7.224], [7.609, 2.884, 2.109], [0.06, 4.033, 3.029], [1.891, 8.791, 6.03], [3.259, 10.321, 2.375], [6.369, 7.124, 7.224], [10.287, 2.954, 10.268], [0.592, 8.493, 8.812], [0.727, 0.338, 0.03], [0.875, 1.015, 7.744], [3.668, 7.293, 1.392], [1.219, 1.772, 2.68], [4.197, 4.994, 4.921], [7.442, 4.985, 8.942], [9.384, 10.06, 6.202], [3.243, 9.877, 9.898], [4.453, 4.98, 8.002], [8.664, 5.368, 4.686], [5.39, 4.779, 0.534], [5.862, 5.532, 2.979], [1.178, 5.865, 5.49], [5.04, 2.271, 3.581], [9.354, 2.529, 5.026], [5.787, 9.719, 9.258], [8.663, 9.21, 0.985], [8.256, 9.31, 8.621], [4.678, 1.682, 0.518], [2.487, 4.372, 1.153]], "B": [[3.381, 2.104, 8.463], [7.078, 1.065, 7.481], [7.444, 2.643, 10.183], [7.883, 7.863, 5.3]], "Ca": [[2.185, 2.261, 5.366], [0.657, 7.146, 2.676]], "O": [[0.346, 1.669, 1.19], [1.922, 7.951, 7.603], [8.286, 0.313, 7.518], [0.369, 2.511, 4.06], [0.002, 5.36, 4.212], [1.568, 10.053, 8.987], [10.083, 9.397, 10.402], [0.563, 5.256, 7.044], [8.975, 7.678, 1.814], [1.333, 4.018, 10.31], [6.865, 1.991, 6.513], [8.857, 0.891, 4.978], [7.529, 5.923, 3.418], [4.848, 10.307, 0.257], [9.995, 5.113, 1.683], [7.97, 5.952, 10.304], [8.773, 3.462, 3.351], [7.421, 3.201, 8.978], [5.151, 6.293, 1.474], [2.531, 4.776, 5.243], [6.75, 8.536, 8.159], [4.416, 2.056, 5.191], [1.735, 3.498, 2.458], [4.759, 6.484, 4.126], [4.074, 3.654, 0.757], [8.786, 6.908, 5.466], [9.806, 4.19, 8.945], [3.255, 7.958, 10.283], [10.451, 2.336, 6.674], [4.202, 9.266, 8.489], [2.228, 10.252, 0.933], [3.75, 8.606, 2.655], [6.139, 0.761, 8.395], [2.446, 1.774, 7.537], [8.443, 10.324, 2.321], [3.408, 1.518, 9.684], [8.351, 9.133, 5.046], [6.739, 1.844, 3.281], [9.666, 8.793, 7.727], [1.316, 7.535, 4.94], [4.677, 6.746, 7.501], [2.449, 6.059, 1.709], [0.514, 6.907, 9.62], [5.936, 9.724, 3.878], [7.484, 9.545, 10.205], [5.118, 4.504, 6.337], [2.122, 0.567, 3.521], [8.766, 4.018, 5.834], [4.244, 1.391, 2.26], [2.892, 5.583, 8.706], [6.759, 4.431, 1.654], [8.591, 2.747, 0.554], [0.091, 1.527, 9.239], [4.326, 3.042, 8.063], [3.578, 9.036, 5.473], [4.98, 4.07, 3.583], [5.644, 5.062, 9.331], [6.396, 2.185, 0.495], [7.46, 5.828, 7.484], [6.507, 7.721, 5.535], [0.763, 10.258, 6.306]], "Ti": [[4.818, 8.39, 4.426], [1.045, 5.387, 8.954], [7.561, 0.131, 3.805], [8.409, 5.958, 1.53]]}}, "run_times": ["melt and quench on the learned potential PET-MAD-S 1.6 (with VASP's single points, to correct its pressure), 6 runs (98 to 101 atoms): 5,661 to 6,335 s each on 4 vCPUs (AMD EPYC).", "r²SCAN+rVV10 relaxation in VASP, 6 runs (98 to 101 atoms): 235 to 628 s each on 16 vCPUs (AMD EPYC, Intel Xeon).", "r²SCAN response to a field in VASP, 4 runs (98 to 101 atoms): 708 to 2,012 s each on 16 vCPUs (AMD EPYC, Intel Xeon).", "r²SCAN+rVV10 force constants in VASP, 4 runs (98 to 101 atoms): 429 to 602 s each on 16 vCPUs (AMD EPYC, Intel Xeon).", "r²SCAN+rVV10 elastic constants in VASP, 6 runs (98 to 101 atoms): 817 to 1,537 s each on 16 vCPUs (AMD EPYC, Intel Xeon).", "HSE06 levels in VASP, 4 runs (98 to 101 atoms): 142 to 183 s each on 16 vCPUs (AMD EPYC, Intel Xeon).", "r²SCAN optical spectrum in VASP, 4 runs (98 to 101 atoms): 524 to 759 s each on 16 vCPUs (AMD EPYC, Intel Xeon)."]}